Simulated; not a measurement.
{"formula": "Y2GaTe", "space_group": "Cmcm", "property": "relaxed structure and formation energy", "method": {"name": "r²SCAN+rVV10", "program": "dft", "known_error": "On compounds with a large volume per atom in our tests, it missed measured formation enthalpies by 0.06 eV per atom and volumes by 1.7% on average. Its competing phases and elements may have used one too. Put on one zero, their energies agreed within 0.13 meV per atom in nine of ten, but about one magnetic run in fifty ended in another state."}, "notes": ["A learned potential took the relaxation's first steps, and DFT finished it. No distortion of lower symmetry was looked for, except any that an order of spins or orbitals brings, so the crystal may be unstable against one.", "The values with spin–orbit coupling rest on a further run, with no atom moved and the spins started along c. All the others leave it out.", "The hull is built from a list of measured and predicted phases of these elements, in the same method. Most of those were relaxed by a learned potential and then loosely by DFT, which in a few left the potential's cell as it was.", "In our tests the cohesive energies of 22 transition metals missed by 0.4 eV per atom on average, and a compound carries its elements' errors in proportion.", "The states at the Fermi level are averaged over about 0.1 eV.", "A label such as Y1 counts that element's sites, in the structure's order.", "The formation energy is relative to hcp Y (ferromagnetic in r²SCAN+rVV10, unlike the real metal; the moments lower that metal by about 40 meV per Y atom), α-Ga and trigonal Te.", "Our list of phases has no other structure of this formula, so none was compared."], "caution": "Some of these results are doubtful; see the notes after them.", "values": {"formation_energy_eV_per_atom": -1.207, "energy_above_hull_meV_per_atom": 3, "cohesive_energy_eV_per_atom": 4.76, "band_gap_eV": 0.0, "states_at_fermi_level_per_eV_per_atom": 0.59, "unenhanced_sommerfeld_coefficient_mJ_per_K2_per_mol_of_atoms": 1.4, "density_g_per_cm3": 5.94, "volume_Å3_per_atom": 26.2, "magnetic_order": "ferromagnetic", "kind_of_order_is_decided_in_this_method": false, "net_moment_μB_per_formula_unit": 0.17, "formation_energy_with_spin_orbit_eV_per_atom": -1.203, "band_gap_with_spin_orbit_eV": 0.0, "dimensions_of_bonding": 3, "is_polar": false, "nearest_neighbours_Å": {"Ga–Ga": 2.69, "Y–Ga": 3.0, "Y–Te": 3.08}, "neighbours": {"Y1": "6 Ga (4 at 3.06 and 2 at 3.15 Å), 1 Te at 3.08 Å and 2 Y at 3.52 Å", "Y2": "1 Ga at 3.00 Å and 5 Te (4 at 3.08 and 1 at 3.25 Å)", "Ga": "2 Ga at 2.69 Å (101° apart) and 7 Y (1 at 3.00, 4 at 3.06 and 2 at 3.15 Å)", "Te": "6 Y (5 at 3.08 and 1 at 3.25 Å) [TeY₆ octahedron, angles 78 to 102°]"}, "lowest_mixture_of_other_formulas": [{"formula": "Y4GaTe3", "space_group": "P2/c", "share_of_atoms": 0.667, "formation_energy_eV_per_atom": -1.428, "structure_is_from": "Alexandria"}, {"formula": "YGa", "space_group": "Cmcm", "share_of_atoms": 0.333, "formation_energy_eV_per_atom": -0.773, "structure_is_from": "the Materials Project"}], "energy_above_that_mixture_meV_per_atom": 3}, "structure": {"cell": {"a": 4.343, "b": 23.221, "c": 4.157}, "sites": [["Y", "4c", 0, 0.0613, 0.25], ["Y", "4c", 0, 0.334, 0.25], ["Ga", "4c", 0, 0.4632, 0.25], ["Te", "4c", 0, 0.1941, 0.25]], "relaxed_in": "r²SCAN+rVV10", "before_relaxation": {"source": "a calculated one from the Alexandria database", "space_group": "Cmcm", "cell": {"a": 4.374, "b": 23.413, "c": 4.166}, "sites": [["Y", "4c", 0, 0.0619, 0.25], ["Y", "4c", 0, 0.3339, 0.25], ["Ga", "4c", 0, 0.4623, 0.25], ["Te", "4c", 0, 0.1945, 0.25]]}}, "notes_on_the_results": {"notes": ["Its moments are too faint for the states to be ranked, so the kind of order isn't decided.", "Through its 1 Te, Y1 shares corners with 5 Y (Y–Te–Y 78 to 180°). Through its 5 Te, Y2 shares edges with 8 Y, and corners with 9 Y (Y–Te–Y 78 to 180°). That count leaves out Ga.", "The relaxed crystal is itself among the listed phases, one from Alexandria.", "DFT often gives a metal weak moments that the real one lacks, so this one's may not be real.", "Its states at the Fermi level have no value with spin–orbit coupling, since the ground state and the further runs with it and without it don't all have the same net moment, which may or may not be the coupling's doing."]}, "run_times": {"relaxation_and_ground_state": ["The learned potential PET-MAD, first guess at the structure, which DFT may not use (8 atoms): 14 s on 4 vCPUs (Intel Xeon).", "r²SCAN+rVV10 single point, 8 runs (8 atoms): from 14 s (144 k-points, light settings) to 39 s (144 k-points, spin-polarised, light settings) on 4 vCPUs (AMD EPYC), summing to 3.5 min.", "r²SCAN+rVV10 single point, 6 runs (spin-polarised): from 9 s (8 atoms, 270 k-points, light settings) to 37 s (8 atoms, 480 k-points) on 16 vCPUs (AMD EPYC), summing to 2.0 min.", "r²SCAN+rVV10 relaxation (8 atoms, 243 k-points, spin-polarised, 5 steps): 23 s on 16 vCPUs (AMD EPYC).", "r²SCAN+rVV10 single point with band energies (8 atoms, 480 k-points, bands at 214 k-points, spin-polarised): 47 s on 16 vCPUs (AMD EPYC).", "r²SCAN+rVV10 single point with density of states, 2 runs (8 atoms, 100 k-points, 800-point k-mesh for the density of states, spin-polarised): 20 to 22 s each on 16 vCPUs (AMD EPYC).", "r²SCAN+rVV10+SOC single point with density of states (8 atoms, 100 k-points, 800-point k-mesh for the density of states): 2.0 min on 16 vCPUs (AMD EPYC).", "Together these used 1.8 vCPU-hours."]}}